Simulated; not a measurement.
{"step": "N2O* → NO* + N*", "covered_by": "C2H5*, 5 in the cell, or 4.9 a nm²", "face": "Ru(0001)", "about": "Part of a network of reactions for the thermal atomic layer deposition of Ru on itself. The slab was cut from the crystal at rev-vdW-DF2's lattice (a = 2.711, c = 4.276 Å), and is 6.4 Å thick, with its lowest 50% of atoms held. In rev-vdW-DF2's tests of this slab with Cl, CO and an adatom, a finer k-mesh than the energies' moved an energy of adsorption by up to 0.01 eV (0.5%), a wider cell (where the site was the same) by 0.01 eV (0.6%), and more held layers by 0.07 eV (3.3%), where the percentages are of those energies' mean size.", "method": "Plane-wave PAW DFT in our DFT code. rev-vdW-DF2 made the structures and vibrations, from starts that learned potentials proposed, and r²SCAN+rVV10, optB88-vdW and RPBE are single points on those structures. optB88-vdW is close kin to rev-vdW-DF2, so their agreement shows little. RPBE has no dispersion, so it binds large fragments too weakly, to the slab and to each other. A star marks what is adsorbed. Energies are electronic, with no zero-point energy unless they say so. PET-MAD ran with D3 dispersion. The slab is Ru64, with its lowest 32 atoms held, in a cell of 1.02 nm² by 22.5 Å, with a dipole correction. Its k-mesh is 2×2 shifted for structures and 3×3 shifted for energies, which are extrapolated from a Gaussian smearing of 0.2 eV. Each energy had a search for lower electronic states. rev-vdW-DF2's also tested for a magnet, and the other methods have spin only where it found one. In a bond or a structure the slab's atoms are marked (s) and the layer's (l), and z is from the slab's highest atom under the layer alone. Atoms count as bonded within 1.22 times the sum of their covalent radii plus 0.1 Å, and hollows of different stacking aren't told apart. Wavenumbers are with the slab held still, so by the reduced mass the stretch of a bond to one of its atoms is too low, by up to about half where that atom is much the lighter. The layer is held still too, so the stretch of a heavy atom's bond to one of its light atoms can be several times too low. The layer's copies are spectators, and whatever the equation names is added to them. Every structure has that same count, which stay whole on the slab but are arranged anew, and its energy is taken against the layer alone, as its own search arranged it, which needn't be the lowest way. What is added can squeeze the spectators into the rest of a small cell, which can cost more than on a wide face at this coverage. Only a metal atom that is added, bare or in a complex, may bond to spectators, and not if one of its ligands is their like. Any other bond to one counts as another species, and so as another step. Whether such a layer would form, or last at a process's temperature, isn't tested here. Each reactant and product is at its lowest found, in a cell of its own with the whole layer. But N2O* was sought by landing the free molecule, so a lower form may lie behind a barrier. A path may pass through such a form, and the values still count from the given one.", "the_layer_alone_in_rev-vdW-DF2": {"copies_by_their_bonds": {"C to 3 Ru; H to 1 Ru": 2, "C to 2 Ru": 1, "C to 3 Ru; H to 1 Ru (×2)": 1, "C to 1 Ru": 1}}, "search": "The learned potential PET-MAD began 18 scans and 40 guesses with the bonds half made, tried tops in 64 further arrangements of the spectators, and refined the lowest. DFT tried 3 of its lowest paths, and a lower one may exist. Moves between sites, of the spectators too, are taken to be faster than the step.", "known_errors": ["Against 15 barriers of small molecules on Ru, Rh, Ir and NiAl, derived from measurements (three are those of functionals that match molecular beams, one of them RPBE), the mean absolute error was 0.41 eV (46% of the mean size) in rev-vdW-DF2, 0.50 (55%) in r²SCAN+rVV10, 0.35 (39%) in optB88-vdW and 0.16 (18%) in RPBE. On average rev-vdW-DF2 put the 7 from the gas 0.56 eV (77%) too low, the 5 splittings on the surface 0.29 eV (31%) too low and the 3 recombinations 0.28 eV (22%) too high. In rev-vdW-DF2, 29 differences between them of over 0.2 eV (0.87 on average) were 58% off, and 86% had the right sign. So rev-vdW-DF2 missed our pass mark (0.2 eV and 25%, with differences under 50% off and 85% right in sign). RPBE met it. Trends between faces are barely tested. No measured case had a halogen, a precursor or a large ligand, or was on Mo or a silicide.", "That check is of clean faces. Among spectators only two values were checked, water's binding among O on Ru and CO's barrier to burning among O on Rh (with 0.44 of a layer, against the measured 0.5), and the mean absolute error was 0.18 eV (20% of the mean size) in rev-vdW-DF2, 0.33 (37%) in r²SCAN+rVV10, 0.18 (21%) in optB88-vdW and 0.27 (30%) in RPBE. These are too few for a pass.", "A lower arrangement may exist. A fragment that is no step's reactant has seldom had such a start.", "Of 161 random states and tops on covered faces, a search twice as long from another seed found one lower by over 0.1 eV for 29 (18%), by 1.12 eV at most, and only a higher one for 25. It found one for 1 of the 2 that had none.", "In 14 random cases with no spin in the narrower cells, VASP's r²SCAN+rVV10 gave the saddles' heights over their two ends within 0.008 eV of this program's on average (1.0% of their mean size), and 0.04 eV at worst."], "outcome": "The top is a saddle that was converged on DFT's forces, with a negative curvature along its mode. DFT relaxations from its two sides gave the structures before and after it. Those could stop at 0.05 eV/Å, so either may be a shelf and no true minimum.", "top_above_the_reactants_eV": {"covered": {"rev-vdW-DF2": 0.12, "r²SCAN+rVV10": 0.17, "optB88-vdW": 0.07, "RPBE": 0.15, "range": "0.10 eV, 78% of their mean size (0.10 eV without RPBE)"}, "clean": {"rev-vdW-DF2": 0.07, "r²SCAN+rVV10": 0.1, "optB88-vdW": 0.07, "RPBE": 0.05}}, "top_above_the_free_molecule_eV": {"covered": {"rev-vdW-DF2": -1.13, "r²SCAN+rVV10": -1.33, "optB88-vdW": -1.2, "RPBE": 0.27, "range": "1.60 eV, 163% of their mean size (0.20 eV without RPBE)", "signs": "differ, but only by RPBE's"}, "clean": {"rev-vdW-DF2": -1.18, "r²SCAN+rVV10": -1.37, "optB88-vdW": -1.15, "RPBE": -0.15}}, "top_above_the_products_eV": {"covered": {"rev-vdW-DF2": 2.3, "r²SCAN+rVV10": 2.43, "optB88-vdW": 2.28, "RPBE": 2.19, "range": "0.24 eV, 10% of their mean size (0.15 eV without RPBE)"}, "clean": {"rev-vdW-DF2": 2.23, "r²SCAN+rVV10": 2.34, "optB88-vdW": 2.22, "RPBE": 2.25}}, "reaction_energy_eV": {"covered": {"rev-vdW-DF2": -2.18, "r²SCAN+rVV10": -2.26, "optB88-vdW": -2.21, "RPBE": -2.04, "range": "0.22 eV, 10% of their mean size (0.08 eV without RPBE)", "signs": "agree"}, "clean": {"rev-vdW-DF2": -2.16, "r²SCAN+rVV10": -2.24, "optB88-vdW": -2.15, "RPBE": -2.19}}, "rise_of_the_top_from_the_clean_face_eV": {"rev-vdW-DF2": 0.04, "r²SCAN+rVV10": 0.04, "optB88-vdW": -0.05, "RPBE": 0.42, "range": "0.47 eV, 342% of their mean size (0.09 eV without RPBE)", "signs": "differ"}, "rates": {"about": "By transition-state theory, at kT/h over the highest in free energy of the top and the two sides, with no tunnelling, diffusion or count of equivalent paths. Where two fragments meet, a constant is per site, and is to be multiplied by both coverages. The adsorbate's atoms vibrate harmonically on a rigid slab, with imaginary modes and those under 50 cm⁻¹ raised to that, which understates the entropy of what is loosely bound. They leave out the layer's own vibrations and the entropy of its arrangements.", "°C": [200, 300, 400], "forward": {"rev-vdW-DF2_zero_point_change_to_the_top_eV": -0.02, "rev-vdW-DF2_prefactor_over_the_top_at_300_°C_per_s": "7.0e+12", "log10_rate_constant_per_s": {"rev-vdW-DF2": [11.8, 12.0, 12.2], "r²SCAN+rVV10": [11.2, 11.6, 11.8], "optB88-vdW": [12.3, 12.4, 12.5], "RPBE": [11.5, 11.8, 11.9], "range": [1.1, 0.8, 0.7], "range_without_RPBE": [1.1, 0.8, 0.7]}}, "backward": {"rev-vdW-DF2_zero_point_change_to_the_top_eV": -0.04, "rev-vdW-DF2_prefactor_over_the_top_at_300_°C_per_s": "5.8e+12", "log10_rate_constant_per_s": {"rev-vdW-DF2": [-11.4, -7.1, -4.1], "r²SCAN+rVV10": [-12.7, -8.3, -5.1], "optB88-vdW": [-11.2, -7.0, -4.0], "RPBE": [-10.2, -6.2, -3.3], "range": [2.5, 2.1, 1.8], "range_without_RPBE": [1.5, 1.3, 1.1]}}, "from_the_gas": {"about": "Of an ideal gas that is trapped at every collision, and then either leaves or takes this step, on 15 sites a nm². It assumes a free way to where the path begins, which may be a ready hole in the layer, so the real chance may be orders of magnitude lower.", "collisions_per_site_and_s_at_10_Pa": [12000.0, 11000.0, 10000.0], "log10_chance_per_collision_if_the_way_in_is_free": {"rev-vdW-DF2": [0.0, 0.0, 0.0], "r²SCAN+rVV10": [0.0, 0.0, 0.0], "optB88-vdW": [0.0, 0.0, 0.0], "RPBE": [-6.7, -6.2, -5.8], "range": [6.7, 6.2, 5.8], "range_without_RPBE": [0.0, 0.0, 0.0]}}}, "in_rev-vdW-DF2": {"apart": {"N2O*": "N to 3 Ru; N to 1 Ru; O to 1 Ru", "N*": "N to 3 Ru", "NO*": "N to 3 Ru"}, "along_the_path": {"before": {"eV_against_the_top_on_the_structures_mesh": -0.13, "parting_N1–N2_Å": 1.38, "bonded": "N to 3 Ru; N to 1 Ru; O to 1 Ru"}, "top": {"eV_against_the_top_on_the_structures_mesh": 0.0, "parting_N1–N2_Å": 1.7, "bonded": "N to 3 Ru; N to 1 Ru; O to 1 Ru"}, "after": {"eV_against_the_top_on_the_structures_mesh": -1.49, "parting_N1–N2_Å": 2.8, "bonded": "N to 3 Ru (×2)"}}, "at_the_top": {"bonds_to_the_slab_Å": {"N1–Ru(s)": [1.93, 2.03, 2.03], "N2–Ru(s)": [2.09], "O3–Ru(s)": [2.15]}, "own_bonds_Å": {"N1–N2": 1.7, "N2–O3": 1.29}, "bader_charge_e": -1.29, "bader_charges_e": {"N1": -0.73, "N2": 0.01, "O3": -0.57}, "work_function_eV": {"the_layer_alone": 3.69, "with_it": 4.04}, "wavenumbers_cm-1": "277i 198 236 335 403 473 522 625 1048", "to_the_nearest_spectators_Å": ["O3–H(l) 2.46", "N2–H(l) 2.47", "O3–H(l) 2.92"], "structure_Å": "N1 0.00 0.00 1.16; N2 -0.46 1.43 1.96; O3 -1.75 1.51 1.99; Ru(s) -1.28 -0.78 -0.06; Ru(s) 1.56 -0.75 0.10; Ru(s) 0.12 1.64 -0.03; Ru(s) -2.54 1.62 0.00; H(l) -3.63 0.03 2.55; H(l) 0.83 3.17 3.15; H(l) -3.92 3.36 2.60"}}, "notes": ["In RPBE the reactant lies above the free molecule at this structure, so barriers and rates from that state mean little there."], "doubts": ["The barrier to getting through the layer from the gas has no estimate here, and may be what limits this step.", "Some of these results are doubtful; see the notes after them."], "notes_on_the_results": {"doubts": ["In rev-vdW-DF2 2 of 5 starts of N2O* on the clean face didn't stay as they were. The lowest of those became N2* + O*, 2.79 eV below the given state, which may be short-lived."]}, "run_times": ["a search for a fragment's layers with the learned potential PET-MAD (141 atoms): 2,943 s on 16 vCPUs (AMD EPYC).", "anneals by molecular dynamics, and relaxations with a learned potential, and not DFT (99 atoms): 108 s on one shared H100.", "relaxations with a learned potential, and not DFT (99 atoms): 2 s on one shared H100.", "rev-vdW-DF2 relaxation of a slab in our DFT code, 5 runs (99 atoms): 84 to 169 s each on 16 vCPUs (AMD EPYC, Intel Xeon).", "rev-vdW-DF2 single point on a slab in our DFT code, with a search for lower electronic states, 4 runs (99 to 102 atoms): 37 to 536 s each on 16 vCPUs (AMD EPYC, Intel Xeon).", "a search for a fragment's poses with the learned potential PET-MAD (67 atoms): 562 s on 16 vCPUs (AMD EPYC).", "a search for a step's saddles with the learned potential PET-MAD, 2 runs (67 to 102 atoms): 341 to 2,116 s each on 16 vCPUs (AMD EPYC, Intel Xeon).", "a search for a fragment's poses among spectators with the learned potential PET-MAD (102 atoms): 1,192 s on 16 vCPUs (Intel Xeon).", "rev-vdW-DF2 search for a saddle and its ends in our DFT code, with the learned potential PET-MAD choosing the steps (102 atoms): 1,193 s on 16 vCPUs (Intel Xeon).", "r²SCAN+rVV10 single point on a slab in our DFT code, with a search for lower electronic states, 2 runs (99 to 102 atoms): 126 to 197 s each on 16 vCPUs (AMD EPYC, Intel Xeon).", "optB88-vdW single point on a slab in our DFT code, with a search for lower electronic states, 2 runs (99 to 102 atoms): 74 to 96 s each on 16 vCPUs (AMD EPYC, Intel Xeon).", "RPBE single point on a slab in our DFT code, with a search for lower electronic states, 2 runs (99 to 102 atoms): 36 to 62 s each on 16 vCPUs (AMD EPYC, Intel Xeon).", "rev-vdW-DF2 force constants of an adsorbate by finite differences in our DFT code (102 atoms): 338 s on 16 vCPUs (AMD EPYC)."]}